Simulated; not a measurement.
{"formula": "BaTa2O6", "space_group": "P4/mmm", "property": "phonon spectrum", "method": {"name": "harmonic phonons by finite displacements in r²SCAN", "program": "Our DFT code for the forces and phonopy 4.13 for the interpolation, with our own scripts for the force constants and sums", "known_error": "In our tests of r²SCAN, 11 of 136 crystals with a measured structure had an imaginary mode, and in 7 crystals whose lowest mode was at 20i to 73i cm⁻¹, VASP's lay within 9 cm⁻¹ of it."}, "notes": ["The force constants are from frozen waves at 12 distinct wavevectors, on a superlattice that is at least 15 Å across.", "The LO–TO splitting is from Born charges and ε∞ found by perturbation theory in our DFT code with r²SCAN.", "The optical frequencies at Γ are without the shift of the longitudinal modes.", "The zone's boundary is listed only where a wave doubles the cell.", "The dispersion's lines are in the reciprocal axes of the conventional cell, and run from Γ up to the wave that doubles the primitive cell. A point with * is interpolated, which is least sure for the lowest branches, and can make a real mode imaginary. At ζ = 0 the longitudinal modes have their shift for that direction.", "A negative frequency is an imaginary one.", "Wavevectors q are in the reciprocal axes of the conventional cell.", "The values leave out spin–orbit coupling.", "The remaining notes are on the crystal's structure and ground state.", "The gap in r²SCAN is typically 20 to 30% too narrow, by our tests."], "caution": "Some of these results are doubtful; see the notes after them.", "structure": {"cell": {"a": 3.966, "c": 8.086}, "sites": [["Ba", "1a", 0, 0, 0], ["Ta", "2h", 0.5, 0.5, 0.265], ["O", "1c", 0.5, 0.5, 0], ["O", "1d", 0.5, 0.5, 0.5], ["O", "4i", 0, 0.5, 0.243]], "relaxed_in": "r²SCAN", "starting_structure": "a calculated one from the Open Quantum Materials Database"}, "values": {"has_imaginary_modes": true, "most_imaginary_frequency_cm-1": -43, "most_imaginary_at": "q = (1/4, 1/4, 0)", "highest_frequency_cm-1": 999, "optical_frequencies_at_gamma_cm-1": [35, 55, 55, 87, 87, 153, 153, 187, 201, 201, 222, 246, 246, 275, 308, 336, 336, 447, 484, 506, 506, 532, 532, 888], "highest_longitudinal_frequency_at_gamma_cm-1": 997, "frequencies_at_zone_boundary_cm-1": {"M": [-41, 127, 127, 130, 147, 147, 170, 184, 231, 231, 259, 259, 262, 339, 339, 341, 341, 360, 435, 435, 440, 463, 558, 581, 631, 896, 943], "X": [-29, 54, 56, 114, 121, 145, 151, 184, 190, 220, 234, 240, 292, 330, 333, 342, 348, 361, 363, 405, 439, 457, 487, 502, 634, 843, 916], "Z": [27, 27, 57, 57, 107, 107, 118, 122, 177, 177, 178, 178, 212, 251, 251, 285, 300, 325, 325, 432, 444, 513, 513, 528, 528, 618, 999], "R": [54, 55, 79, 109, 121, 173, 189, 210, 219, 225, 243, 251, 284, 302, 325, 341, 349, 349, 369, 402, 463, 467, 485, 498, 643, 842, 924], "A": [130, 133, 133, 147, 168, 168, 170, 183, 198, 218, 218, 277, 277, 280, 280, 385, 385, 402, 427, 427, 443, 461, 568, 571, 640, 895, 946]}, "dispersion_cm-1": {"(ζ, 0, 0)": {"ζ = 0": [0, 0, 0, 35, 55, 55, 87, 133, 153, 187, 201, 201, 222, 243, 246, 275, 308, 325, 336, 429, 447, 484, 506, 506, 532, 792, 888], "ζ = 5/24*": [-37, 42, 55, 73, 111, 114, 141, 156, 170, 187, 210, 242, 259, 268, 281, 286, 311, 341, 355, 407, 469, 471, 493, 523, 576, 814, 898], "ζ = 1/4": [-36, 45, 55, 87, 118, 122, 153, 163, 176, 195, 205, 241, 277, 278, 281, 294, 326, 343, 360, 404, 464, 475, 488, 519, 593, 820, 902], "ζ = 1/2": [-29, 54, 56, 114, 121, 145, 151, 184, 190, 220, 234, 240, 292, 330, 333, 342, 348, 361, 363, 405, 439, 457, 487, 502, 634, 843, 916]}, "(ζ, ζ, 0)": {"ζ = 0": [0, 0, 0, 35, 55, 55, 87, 133, 153, 187, 201, 201, 222, 243, 246, 275, 308, 325, 336, 429, 447, 484, 506, 506, 532, 792, 888], "ζ = 1/4": [-43, 106, 108, 128, 169, 169, 173, 192, 199, 202, 214, 237, 242, 273, 293, 307, 337, 392, 399, 416, 446, 469, 537, 561, 606, 848, 916], "ζ = 1/2": [-41, 127, 127, 130, 147, 147, 170, 184, 231, 231, 259, 259, 262, 339, 339, 341, 341, 360, 435, 435, 440, 463, 558, 581, 631, 896, 943]}, "(0, 0, ζ)": {"ζ = 0": [0, 0, 0, 55, 55, 87, 87, 152, 153, 153, 201, 201, 222, 246, 246, 275, 308, 336, 336, 426, 447, 506, 506, 532, 532, 614, 997], "ζ = 1/4*": [22, 22, 56, 56, 69, 98, 98, 146, 159, 159, 195, 195, 217, 248, 248, 279, 304, 330, 330, 429, 446, 509, 509, 530, 530, 616, 998], "ζ = 1/2": [27, 27, 57, 57, 107, 107, 118, 122, 177, 177, 178, 178, 212, 251, 251, 285, 300, 325, 325, 432, 444, 513, 513, 528, 528, 618, 999]}}, "density_of_states": {"bin_width_cm-1": 50, "percent_of_modes": [1, 6, 11, 12, 14, 10, 9, 5, 7, 7, 5, 3, 3, 0, 0, 0, 2, 1, 3, 0], "percent_imaginary": 0.6}, "mean_frequency_cm-1": null, "zero_point_energy_meV_per_atom": null, "vibrational_entropy_J_per_K_mol_atoms": null, "isochoric_heat_capacity_J_per_K_mol_atoms": null}, "ground_state": {"method": "r²SCAN", "program": "our DFT code", "energy_above_hull_meV_per_atom": 56, "magnetic_order": "none"}, "notes_on_the_results": {"notes": ["There are imaginary modes at 5 of the 12 wavevectors that were calculated. The lowest calculated mode is 43i cm⁻¹ at q = (1/4, 1/4, 0). It has 93% of its kinetic energy on Ta, and moves the atoms mostly along c. So the crystal would distort at 0 K, unless zero-point motion prevents it. Heat can make such a structure stable, which harmonic phonons can't show.", "The sums over the modes don't count as values, since they need every mode to be real. With every imaginary mode, which is 0.6% of all, taken as a real one of the same size, the sums over the zone give a mean frequency of 330 cm⁻¹, a zero-point energy of 61.4 meV per atom, and at 298 K an entropy of 21.9 and a heat capacity of 19.8 J/(K·mol of atoms).", "The remaining notes are on the crystal's structure and ground state.", "The crystal lies 56 meV per atom above another structure of this formula, one built by analogy with a form of BaNb₂O₆, in space group Pbam."]}, "run_times": {"this_property": ["Our DFT code, r²SCAN single point, 32 runs: from 8 s (9 atoms, 128 k-points) to 31 s (18 atoms, 64 k-points) on 4 vCPUs (AMD EPYC), summing to 11 min.", "Our DFT code, r²SCAN single point, 26 runs (36 atoms, 32 k-points): 16 to 25 s each on 16 vCPUs, summing to 8.8 min.", "Our DFT code, r²SCAN DFPT permittivity and Born charges with their ground state (9 atoms, 64 k-points, further k-points of its own for the field's response): 20 s on 4 vCPUs (AMD EPYC).", "phonopy, phonon spectrum and thermal properties from given force constants (9 atoms): 2 s on 4 vCPUs (Intel Xeon).", "phonopy, phonon density of states from given force constants (9 atoms): 2 s on 4 vCPUs (Intel Xeon).", "phonopy, phonon dispersion from given force constants (9 atoms): 2 s on 4 vCPUs (Intel Xeon).", "Together these used 3.1 vCPU-hours."]}}